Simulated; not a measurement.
{"formula": "Sr2Al2Si3", "space_group": "C2/m", "property": "plasma frequency and Fermi velocity", "method": {"name": "r²SCAN", "program": "The DFT code and BoltzTraP2 26.3.1", "known_error": "In our tests on 28 metals, its plasma frequencies missed the measured ones by 13% in the median and were mostly too high, most of all in the magnets Fe and FeSn, at 1.7 and 2.6 times the measured."}, "notes": ["BoltzTraP2 interpolated the bands from 198 irreducible k-points. The sums over the Fermi surface are at 300 K, without spin–orbit coupling. The plasma frequency is Drude's, unscreened. All electrons are taken to have one mean free path λ, which isn't calculated. Correlations that make electrons heavier are left out."], "values": {"plasma_frequency_eV": 2.05, "rms_fermi_velocity_1e5_m_per_s": 3.26, "resistivity_times_mean_free_path_1e-16_ohm_m2": 41.0, "lowest_plasma_frequency_eV": 1.43, "highest_plasma_frequency_eV": 2.56, "resistivity_times_mean_free_path_along_best_axis_1e-16_ohm_m2": 26.5, "resistivity_times_mean_free_path_along_worst_axis_1e-16_ohm_m2": 73.2}, "structure": {"cell": {"a": 16.706, "b": 4.174, "c": 12.089, "beta": 125.46}, "sites": [["Sr", "4i", 0.1185, 0, 0.4591], ["Sr", "4i", 0.2323, 0, 0.8385], ["Al", "4i", 0.0816, 0, 0.1414], ["Al", "4i", 0.4671, 0, 0.1943], ["Si", "4i", 0.1039, 0, 0.9511], ["Si", "4i", 0.3522, 0, 0.715], ["Si", "4i", 0.4371, 0, 0.3857]], "relaxed_in": "r²SCAN", "starting_structure": "a calculated one from the Alexandria database"}, "ground_state": {"method": "r²SCAN", "program": "dft", "energy_above_hull_meV_per_atom": 50, "magnetic_order": "none"}, "notes_on_the_results": {"notes": ["The plasma frequency is 2.56 eV along b, 2.00 at 14° from c and 1.43 at 14° from the normal to the bc plane, with a root mean square of 2.05. On their own k-mesh, these sums have 0.37 states per eV and atom at the Fermi level.", "The resistivity times λ is 26.5 × 10⁻¹⁶ Ω m² along b, 45.8 at 12° from c and 73.2 at 12° from the normal to the bc plane, with a harmonic mean of 41.0."]}, "run_times": {"this_property": ["r²SCAN single point with band energies, 3 runs (14 atoms, 144 k-points): from 6 s (bands at 69 k-points) to 16 s (bands at 320 k-points) on 16 vCPUs (AMD EPYC), summing to 36 s.", "BoltzTraP2, band interpolation and Boltzmann transport, 2 runs (14 atoms, 5 bands): 3 s (69 irreducible k-points) and 3 s (198 irreducible k-points) on 4 vCPUs (AMD EPYC).", "Together these used 10 vCPU-minutes."]}}